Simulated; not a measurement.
{"formula": "La2Si2O7", "space_group": "P2_1/c", "property": "pair of antisites", "of": {"defect": "La and Si on each other's sites", "ends_as": "another defect, in which an exchanged atom lies far from the site that it was given", "charge": 0}, "method": {"name": "r²SCAN supercell, relaxed in a fixed cell", "program": "dft", "known_error": "It wasn't checked against measurement; in seven tests a larger cell changed it by up to 0.34 eV, and may change it by more where the two atoms aren't neighbours or leave their sites."}, "notes": ["Two nearby atoms of unlike elements, from among La and Si, were exchanged in a supercell of 88 atoms that repeats every 10.3 Å, and all atoms were relaxed in the fixed cell.", "Only the neutral defect was calculated, though in a crystal with a gap a charged one may cost less.", "An element's sites are numbered in the order in which the structure lists them.", "The remaining notes are on the crystal's structure and ground state.", "The gap in r²SCAN is typically 20 to 30% too narrow, by our tests."], "caution": "Some of these results are doubtful; see the notes after them.", "structure": {"cell": {"a": 5.444, "b": 8.794, "c": 14.23, "beta": 112.09}, "sites": [["La", "4e", 0.0201, 0.189, 0.2673], ["La", "4e", 0.346, 0.1097, 0.5891], ["Si", "4e", 0.2945, 0.7431, 0.028], ["Si", "4e", 0.4113, 0.5094, 0.6795], ["O", "4e", 0.0754, 0.6529, 0.0598], ["O", "4e", 0.2277, 0.7339, 0.9077], ["O", "4e", 0.2462, 0.5856, 0.7417], ["O", "4e", 0.2738, 0.035, 0.7538], ["O", "4e", 0.3345, 0.1683, 0.1734], ["O", "4e", 0.3315, 0.5821, 0.5668], ["O", "4e", 0.4294, 0.1445, 0.4208]], "relaxed_in": "r²SCAN", "starting_structure": "a calculated one from the Materials Project"}, "values": {"energy_to_exchange_two_nearby_atoms_eV": 4.52}, "ground_state": {"method": "r²SCAN", "program": "dft", "energy_above_hull_meV_per_atom": 5, "magnetic_order": "none"}, "notes_on_the_results": {"notes": ["The cheapest pair is La2–Si1 (3.46 Å), whose exchange takes 4.52 eV.", "The exchanged La ends 1.1 Å from the site that it was given, so the energy is that of what the swap turns into, and not of a plain pair of antisites. The distances that shorten by 0.4 Å or more, to under 3.6 Å, are 3 O–Si from 2.55 to 1.63 Å, 1 O–Si from 2.30 to 1.67 Å, 1 La–O from 4.16 to 2.66 Å, 1 La–O from 3.49 to 2.69 Å, 2 La–O from 3.32 to 2.74 Å, 1 La–O from 3.63 to 2.71 Å and 36 more, which may include new bonds. Besides, 1 Si, 1 La and 5 O move by 0.7 to 1.5 Å.", "The crystal's gap in r²SCAN is 5.54 eV, and the swap leaves no level deep in it, and no free electrons or holes. Its empty levels lie down to about 0.3 eV under the conduction band, and its filled levels lie up to about 0.3 eV above the valence band.", "A learned potential (PET-OMat) gave DFT its first guesses. It also pushed the atoms around this pair to look for other minima, and the lowest that it reached in that way led DFT to the form that counts. Also relaxed: La1–Si1 (3.80 Å), 0.97 eV higher. Further pairs were relaxed only with that potential, which puts La2–Si1 (3.23 Å) and La1–Si1 (3.92 Å) higher, though it can misrank them, but can't rule out La1–Si1 (3.94 Å), La1–Si2 (3.34 Å), La2–Si1 (3.21 Å) and 3 more.", "The remaining notes are on the crystal's structure and ground state.", "The crystal lies 5 meV per atom above another structure of this formula, in space group P4_1."]}, "run_times": {"this_property": ["The learned potential PET-OMat, relaxations of a supercell with an antisite pair (88 atoms, 10 defect positions): 3.1 min on 16 vCPUs (Intel Xeon).", "r²SCAN relaxation in a fixed cell, 3 runs (88 atoms, 8 k-points): from 52 s (6 steps) to 65 s (8 steps) on 16 vCPUs (AMD EPYC), summing to 2.9 min.", "r²SCAN single point, 6 runs: from 18 s (44 atoms, 36 k-points) to 55 s (88 atoms, 18 k-points) on 16 vCPUs (AMD EPYC), summing to 4.4 min.", "r²SCAN single point (44 atoms, 16 k-points): 20 s on 4 vCPUs (AMD EPYC).", "Together these used 2.8 vCPU-hours.", "Its runs, timed or not, include those on the perfect crystal."]}}